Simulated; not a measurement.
{"formula": "TiFe4Ir", "space_group": "F-43m", "property": "magnetocrystalline anisotropy and orbital moments", "method": {"name": "r²SCAN with spin–orbit coupling, by second variation with a local stand-in for r²SCAN's exchange–correlation kernel in the spins' response", "program": "dft", "known_error": "We haven't tested its orbital moments against measurements."}, "notes": ["Orbital moments are means over a site's atoms, within atomic spheres, in second variation, and positive where parallel to the atom's spin.", "The finest k-mesh has 512 points, with 55 empty bands and a smearing of 0.1 eV.", "The remaining notes are on the crystal's structure and ground state.", "r²SCAN puts the magnetic metals Cr, Fe and Co too low in energy beside many of their compounds, so one that has been made can seem unstable, most of all where that element is among its competing phases.", "The magnetic orders were compared without spin–orbit coupling, which is strong on Ir, and can change which is lowest.", "r²SCAN can give a metal moments that are too large, or that the real one lacks, and can choose the wrong order."], "values": {"anisotropy_constant_MJ_per_m3": null, "spin_magnetisation_T": 1.51, "orbital_moments_μB": {"spins along a": {"Ti": -0.065, "Fe": 0.076, "Ir": 0.143}}}, "structure": {"cell": {"a": 6.754}, "sites": [["Ti", "4a", 0, 0, 0], ["Fe", "16e", 0.6247, 0.6247, 0.6247], ["Ir", "4c", 0.25, 0.25, 0.25]], "relaxed_in": "r²SCAN", "starting_structure": "a calculated one from the Alexandria database"}, "ground_state": {"method": "r²SCAN", "program": "dft", "energy_above_hull_meV_per_atom": 116, "magnetic_order": "ferrimagnetic"}, "notes_on_the_results": {"notes": ["Spin–orbit coupling is added to the collinear state by second variation. In r²SCAN the spin moments within atomic spheres are Ti −0.85, Fe 2.68, Ir 0.78 μB.", "The crystal and its order are cubic, so to second order in the coupling no direction is favoured. The fourth-order constant that is left isn't calculated. In a metal it is usually some hundredths of a MJ/m³, but can be much more where an atom has a large orbital moment."]}, "run_times": {"this_property": ["r²SCAN single point with force-theorem magnetic anisotropy (6 atoms, 8×8×8 k-mesh, spin-polarised): 60 s on 4 vCPUs (Intel Xeon)."]}}